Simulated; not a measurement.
{"formula": "Sb2CNH3F14", "space_group": "P2_1/m", "property": "spin–orbit splittings at the band edges", "method": {"name": "r²SCAN with spin–orbit coupling", "program": "dft", "known_error": "In our tests on 11 semiconductors with no atom heavier than tellurium, r²SCAN's split-off energies were typically 5% under the measured ones (in Carrier and Wei, arXiv:cond-mat/0403409), while its gaps are usually too narrow, and its spin splittings have had only one test against measurement (Sakano et al., arXiv:1205.3005)."}, "notes": ["The bands, and so the gap, were made self-consistent with spin–orbit coupling, with no atom moved.", "The crystal has an inversion, which with time reversal keeps every level twofold, so no band's spins are split.", "Coordinates of k are in the reciprocal axes of the conventional cell.", "The remaining notes are on the crystal's structure and ground state.", "In a crystal of molecules, the gap in r²SCAN+rVV10 was typically 35 to 45% narrower than by G₀W₀ in our tests."], "values": {"r²SCAN_gap_without_the_coupling_eV": 5.72, "r²SCAN_gap_with_the_coupling_eV": 5.72, "valence_top_at": "zone-boundary point k = (0.5, 0, −0.5)", "conduction_bottom_at": "Γ", "valence_spin_splitting_meV": 0, "valence_spin_splitting_coefficient_α_eV_Å": 0, "conduction_spin_splitting_meV": 0, "conduction_spin_splitting_coefficient_α_eV_Å": 0}, "structure": {"cell": {"a": 7.408, "b": 7.47, "c": 9.414, "beta": 100.59}, "sites": [["Sb", "2e", -0.0039, 0.25, 0.3406], ["Sb", "2e", 0.2516, 0.25, 0.0194], ["C", "2e", 0.5422, 0.25, 0.614], ["N", "2e", 0.7099, 0.25, 0.7267], ["H", "2e", 0.6747, 0.25, 0.8273], ["H", "4f", 0.2136, 0.6376, 0.2852], ["F", "2e", 0.0393, 0.25, 0.1331], ["F", "2e", 0.0597, 0.25, 0.859], ["F", "2e", 0.4158, 0.25, 0.1952], ["F", "2e", 0.4367, 0.25, 0.9078], ["F", "2e", 0.5906, 0.25, 0.4858], ["F", "2e", 0.9787, 0.25, 0.5362], ["F", "4f", 0.1769, 0.5711, 0.7159], ["F", "4f", 0.1833, 0.074, 0.3689], ["F", "4f", 0.235, -0.0006, 0.0323], ["F", "4f", 0.4465, 0.105, 0.6294]], "relaxed_in": "r²SCAN+rVV10", "starting_structure": "a calculated one from the Materials Project"}, "ground_state": {"method": "r²SCAN+rVV10", "program": "dft", "energy_above_hull_meV_per_atom": 18, "magnetic_order": "none"}, "notes_on_the_results": {"notes": ["Without the coupling, neither edge is a threefold level that lies clear of the other bands, so no split-off energy is given."]}, "run_times": {"this_property": ["r²SCAN single point, 2 runs (42 atoms): 10 s (3×3×3 k-mesh) and 22 s (72 k-points) on 16 vCPUs (Intel Xeon).", "r²SCAN single point with band energies, 2 runs (42 atoms, 3×3×3 k-mesh): 16 s (bands at 27 k-points) and 25 s (bands at 70 k-points) on 16 vCPUs (Intel Xeon).", "r²SCAN+SOC single point with band energies (42 atoms, 3×3×3 k-mesh, with a search for the band edges over many further k-points): 40 s on 16 vCPUs (Intel Xeon).", "Together these used 30 vCPU-minutes."]}}